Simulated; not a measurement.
{"series": "NH₃ splitting across Si–N in amorphous films", "what_changes": "the film", "about": "These values are gathered from the members' own records, and the series may have further members that aren't given here. A pair of members is compared in the methods that have both. The methods disagree on it if two put it in opposite orders, each by more than any stated margin, and it's otherwise too close to tell if one is within that margin. Signs are counted likewise. A percentage is null where the mean size is within the margin. Agreement between methods doesn't show that they're right.", "quantities": [{"quantity": "the lowest top over the free gas, in eV", "methods_and_checks": ["Plane-wave PAW DFT in VASP 6.6.1, at Γ, in periodic amorphous cells with no surface, which a learned potential quenched or annealed and DFT relaxed. The learned potential PET-MAD searched the bonds, and r²SCAN+rVV10 repeated a few. The other methods are single points at its structures. A molecule H–Y splits across a bond M–X, to give M–Y and X–H. It reacts, with no second one to help it, and energies have no zero-point term. A top is a path's highest saddle, and its barrier counts from the lowest minimum found before it, inside the film. A lowest value is among the few bonds that DFT repeated, and a typical one is a mean over about three near the potential's median. Energies over the free gas include the strain of making room in a cell of fixed volume, which a surface would spare, and which can outweigh the bonds' own energies in a dense film or for a large molecule. At a metal, Y usually ends among several cations, of which M is only one and needn't be the nearest, so a film's different bonds can give much the same products. In a silicate X may have no second Si, so that the reaction there cuts no bridge between two Si. These reactions missed our thin check against measurements: the lowest energies of reaction were about 1.1 eV (530%) too low, the measured ones lay between our lowest and typical ones, and one of three orders was wrong. In small molecules all four functionals put such tops about 0.2 eV (15%) under CCSD(T)'s, so their agreement doesn't bound the error. A typical value is also unsure by about 0.2 eV (11 to 27%), from the choice of bonds. In films with a metal, a harder search moved values by up to 0.4 eV (about half their size), and a large molecule's typical ones by far more."], "members": [{"member": "amorphous Hf₂Si₂O₅N₂", "note": "The path's stretches weren't all joined by saddles' own descents, so it may have a further hump.", "r²SCAN+rVV10": -0.18, "r²SCAN": 0.12, "rev-vdW-DF2": -0.01, "PBE0-D3(BJ)": -0.27}, {"member": "amorphous SiBCN with 8% H", "r²SCAN+rVV10": -0.75, "r²SCAN": -0.49, "rev-vdW-DF2": -0.59, "PBE0-D3(BJ)": -0.74}, {"member": "amorphous SiOCN with 11% H", "r²SCAN+rVV10": 0.35, "r²SCAN": 0.6, "rev-vdW-DF2": 0.48, "PBE0-D3(BJ)": 0.31}, {"member": "amorphous Si₂N₂O", "r²SCAN+rVV10": 0.04, "r²SCAN": 0.33, "rev-vdW-DF2": 0.29, "PBE0-D3(BJ)": -0.07}, {"member": "amorphous Si₃N₄", "note": "M and X stay bonded.", "r²SCAN+rVV10": 0.58, "r²SCAN": 0.93, "rev-vdW-DF2": 0.63, "PBE0-D3(BJ)": 0.41}, {"member": "amorphous Si₄O₅N₂", "note": "Of the 5 bonds studied, the molecule falls apart with no barrier once it's put there at 1. The lowest start with no barrier lies about 0.3 eV under the free gas, in r²SCAN+rVV10."}, {"member": "hydrogenated amorphous silicon carbonitride (SiCN:H) with 21% H", "note": "Of the 5 bonds studied, the molecule falls apart with no barrier once it's put there at 1. The lowest start with no barrier lies about 0.2 eV over the free gas, in r²SCAN+rVV10.", "r²SCAN+rVV10": -0.08, "r²SCAN": 0.21, "rev-vdW-DF2": 0.06, "PBE0-D3(BJ)": -0.22}, {"member": "hydrogenated amorphous silicon carbonitride (SiCN:H) with 39% H", "r²SCAN+rVV10": 0.71, "r²SCAN": 0.95, "rev-vdW-DF2": 0.78, "PBE0-D3(BJ)": 0.7}, {"member": "hydrogenated amorphous silicon nitride (SiN:H) with 20% H", "note": "With the gas taken from the path's start, the film relaxes to a form 0.13 eV over its first, so energies over the bare film may be too high by as much, and the barrier off by as much.", "r²SCAN+rVV10": 0.16, "r²SCAN": 0.43, "rev-vdW-DF2": 0.32, "PBE0-D3(BJ)": 0.09}, {"member": "silicon-rich hydrogenated amorphous silicon nitride (SiN:H) with 13% H", "r²SCAN+rVV10": 0.0, "r²SCAN": 0.27, "rev-vdW-DF2": 0.14, "PBE0-D3(BJ)": -0.05}], "agreement": {"margin": 0.1, "all methods": {"on_each_member's_sign": {"agree": 4, "disagree": 2, "too_close_to_tell": 3}, "on_each_pair's_order": {"agree": 30, "disagree": 0, "too_close_to_tell": 6}}, "r²SCAN against r²SCAN+rVV10": {"on_each_member's_sign": {"agree": 5, "disagree": 1, "too_close_to_tell": 3}, "on_each_pair's_order": {"agree": 31, "disagree": 0, "too_close_to_tell": 5}, "mean_difference": 0.28, "mean_absolute_difference_as_percent_of_the_mean_size": 88.4, "mean_absolute_difference_in_changes_between_members_as_percent_of_their_mean_size": 7.3}, "rev-vdW-DF2 against r²SCAN+rVV10": {"on_each_member's_sign": {"agree": 5, "disagree": 0, "too_close_to_tell": 4}, "on_each_pair's_order": {"agree": 32, "disagree": 0, "too_close_to_tell": 4}, "mean_difference": 0.141, "mean_absolute_difference_as_percent_of_the_mean_size": 44.6, "mean_absolute_difference_in_changes_between_members_as_percent_of_their_mean_size": 12.9}, "PBE0-D3(BJ) against r²SCAN+rVV10": {"on_each_member's_sign": {"agree": 5, "disagree": 0, "too_close_to_tell": 4}, "on_each_pair's_order": {"agree": 32, "disagree": 0, "too_close_to_tell": 4}, "mean_difference": -0.0744, "mean_absolute_difference_as_percent_of_the_mean_size": 24.2, "mean_absolute_difference_in_changes_between_members_as_percent_of_their_mean_size": 14.1}}}, {"quantity": "the barrier at the bond with the lowest top, in eV", "methods_and_checks": ["Plane-wave PAW DFT in VASP 6.6.1, at Γ, in periodic amorphous cells with no surface, which a learned potential quenched or annealed and DFT relaxed. The learned potential PET-MAD searched the bonds, and r²SCAN+rVV10 repeated a few. The other methods are single points at its structures. A molecule H–Y splits across a bond M–X, to give M–Y and X–H. It reacts, with no second one to help it, and energies have no zero-point term. A top is a path's highest saddle, and its barrier counts from the lowest minimum found before it, inside the film. A lowest value is among the few bonds that DFT repeated, and a typical one is a mean over about three near the potential's median. Energies over the free gas include the strain of making room in a cell of fixed volume, which a surface would spare, and which can outweigh the bonds' own energies in a dense film or for a large molecule. At a metal, Y usually ends among several cations, of which M is only one and needn't be the nearest, so a film's different bonds can give much the same products. In a silicate X may have no second Si, so that the reaction there cuts no bridge between two Si. These reactions missed our thin check against measurements: the lowest energies of reaction were about 1.1 eV (530%) too low, the measured ones lay between our lowest and typical ones, and one of three orders was wrong. In small molecules all four functionals put such tops about 0.2 eV (15%) under CCSD(T)'s, so their agreement doesn't bound the error. A typical value is also unsure by about 0.2 eV (11 to 27%), from the choice of bonds. In films with a metal, a harder search moved values by up to 0.4 eV (about half their size), and a large molecule's typical ones by far more."], "members": [{"member": "amorphous Hf₂Si₂O₅N₂", "note": "The path's stretches weren't all joined by saddles' own descents, so it may have a further hump.", "r²SCAN+rVV10": 0.41, "r²SCAN": 0.39, "rev-vdW-DF2": 0.38, "PBE0-D3(BJ)": 0.28}, {"member": "amorphous SiBCN with 8% H", "r²SCAN+rVV10": 0.66, "r²SCAN": 0.64, "rev-vdW-DF2": 0.73, "PBE0-D3(BJ)": 0.64}, {"member": "amorphous SiOCN with 11% H", "r²SCAN+rVV10": 0.94, "r²SCAN": 0.94, "rev-vdW-DF2": 1.0, "PBE0-D3(BJ)": 0.9}, {"member": "amorphous Si₂N₂O", "r²SCAN+rVV10": 0.45, "r²SCAN": 0.43, "rev-vdW-DF2": 0.55, "PBE0-D3(BJ)": 0.42}, {"member": "amorphous Si₃N₄", "note": "M and X stay bonded.", "r²SCAN+rVV10": 1.33, "r²SCAN": 1.32, "rev-vdW-DF2": 1.3, "PBE0-D3(BJ)": 1.32}, {"member": "amorphous Si₄O₅N₂", "note": "Of the 5 bonds studied, the molecule falls apart with no barrier once it's put there at 1."}, {"member": "hydrogenated amorphous silicon carbonitride (SiCN:H) with 21% H", "note": "Of the 5 bonds studied, the molecule falls apart with no barrier once it's put there at 1.", "r²SCAN+rVV10": 0.28, "r²SCAN": 0.28, "rev-vdW-DF2": 0.27, "PBE0-D3(BJ)": 0.27}, {"member": "hydrogenated amorphous silicon carbonitride (SiCN:H) with 39% H", "r²SCAN+rVV10": 1.16, "r²SCAN": 1.2, "rev-vdW-DF2": 1.23, "PBE0-D3(BJ)": 1.15}, {"member": "hydrogenated amorphous silicon nitride (SiN:H) with 20% H", "note": "With the gas taken from the path's start, the film relaxes to a form 0.13 eV over its first, so energies over the bare film may be too high by as much, and the barrier off by as much.", "r²SCAN+rVV10": 0.67, "r²SCAN": 0.65, "rev-vdW-DF2": 0.74, "PBE0-D3(BJ)": 0.64}, {"member": "silicon-rich hydrogenated amorphous silicon nitride (SiN:H) with 13% H", "r²SCAN+rVV10": 0.96, "r²SCAN": 0.94, "rev-vdW-DF2": 1.01, "PBE0-D3(BJ)": 0.94}], "agreement": {"margin": 0.1, "all methods": {"on_each_member's_sign": {"agree": 9, "disagree": 0}, "on_each_pair's_order": {"agree": 31, "disagree": 0, "too_close_to_tell": 5}}, "r²SCAN against r²SCAN+rVV10": {"on_each_member's_sign": {"agree": 9, "disagree": 0}, "on_each_pair's_order": {"agree": 33, "disagree": 0, "too_close_to_tell": 3}, "mean_difference": -0.00778, "mean_absolute_difference_as_percent_of_the_mean_size": 2.2, "mean_absolute_difference_in_changes_between_members_as_percent_of_their_mean_size": 4.5}, "rev-vdW-DF2 against r²SCAN+rVV10": {"on_each_member's_sign": {"agree": 9, "disagree": 0}, "on_each_pair's_order": {"agree": 32, "disagree": 0, "too_close_to_tell": 4}, "mean_difference": 0.0389, "mean_absolute_difference_as_percent_of_the_mean_size": 7.1, "mean_absolute_difference_in_changes_between_members_as_percent_of_their_mean_size": 12.9}, "PBE0-D3(BJ) against r²SCAN+rVV10": {"on_each_member's_sign": {"agree": 9, "disagree": 0}, "on_each_pair's_order": {"agree": 32, "disagree": 0, "too_close_to_tell": 4}, "mean_difference": -0.0333, "mean_absolute_difference_as_percent_of_the_mean_size": 4.4, "mean_absolute_difference_in_changes_between_members_as_percent_of_their_mean_size": 8.0}}}, {"quantity": "the lowest energy of reaction, in eV", "methods_and_checks": ["Plane-wave PAW DFT in VASP 6.6.1, at Γ, in periodic amorphous cells with no surface, which a learned potential quenched or annealed and DFT relaxed. The learned potential PET-MAD searched the bonds, and r²SCAN+rVV10 repeated a few. The other methods are single points at its structures. A molecule H–Y splits across a bond M–X, to give M–Y and X–H. It reacts, with no second one to help it, and energies have no zero-point term. A top is a path's highest saddle, and its barrier counts from the lowest minimum found before it, inside the film. A lowest value is among the few bonds that DFT repeated, and a typical one is a mean over about three near the potential's median. Energies over the free gas include the strain of making room in a cell of fixed volume, which a surface would spare, and which can outweigh the bonds' own energies in a dense film or for a large molecule. At a metal, Y usually ends among several cations, of which M is only one and needn't be the nearest, so a film's different bonds can give much the same products. In a silicate X may have no second Si, so that the reaction there cuts no bridge between two Si. These reactions missed our thin check against measurements: the lowest energies of reaction were about 1.1 eV (530%) too low, the measured ones lay between our lowest and typical ones, and one of three orders was wrong. In small molecules all four functionals put such tops about 0.2 eV (15%) under CCSD(T)'s, so their agreement doesn't bound the error. A typical value is also unsure by about 0.2 eV (11 to 27%), from the choice of bonds. In films with a metal, a harder search moved values by up to 0.4 eV (about half their size), and a large molecule's typical ones by far more."], "members": [{"member": "amorphous Hf₂Si₂O₅N₂", "r²SCAN+rVV10": -1.48, "r²SCAN": -1.17, "rev-vdW-DF2": -1.19, "PBE0-D3(BJ)": -1.54}, {"member": "amorphous SiBCN with 8% H", "r²SCAN+rVV10": -1.71, "r²SCAN": -1.48, "rev-vdW-DF2": -1.41, "PBE0-D3(BJ)": -1.77}, {"member": "amorphous SiOCN with 11% H", "r²SCAN+rVV10": -1.08, "r²SCAN": -0.83, "rev-vdW-DF2": -0.86, "PBE0-D3(BJ)": -1.03}, {"member": "amorphous Si₂N₂O", "r²SCAN+rVV10": -1.15, "r²SCAN": -0.86, "rev-vdW-DF2": -0.82, "PBE0-D3(BJ)": -1.28}, {"member": "amorphous Si₃N₄", "note": "M and X stay bonded.", "r²SCAN+rVV10": -0.29, "r²SCAN": 0.05, "rev-vdW-DF2": -0.18, "PBE0-D3(BJ)": -0.48}, {"member": "amorphous Si₄O₅N₂", "r²SCAN+rVV10": -1.88, "r²SCAN": -1.66, "rev-vdW-DF2": -1.43, "PBE0-D3(BJ)": -2.0}, {"member": "hydrogenated amorphous silicon carbonitride (SiCN:H) with 21% H", "r²SCAN+rVV10": -1.17, "r²SCAN": -0.89, "rev-vdW-DF2": -1.02, "PBE0-D3(BJ)": -1.21}, {"member": "hydrogenated amorphous silicon carbonitride (SiCN:H) with 39% H", "r²SCAN+rVV10": -1.19, "r²SCAN": -0.98, "rev-vdW-DF2": -0.92, "PBE0-D3(BJ)": -1.15}, {"member": "hydrogenated amorphous silicon nitride (SiN:H) with 20% H", "note": "With the gas taken from the path's start, the film relaxes to a form 0.13 eV over its first, so energies over the bare film may be too high by as much, and the barrier off by as much.", "r²SCAN+rVV10": -1.04, "r²SCAN": -0.78, "rev-vdW-DF2": -0.75, "PBE0-D3(BJ)": -1.16}, {"member": "silicon-rich hydrogenated amorphous silicon nitride (SiN:H) with 13% H", "r²SCAN+rVV10": -0.84, "r²SCAN": -0.54, "rev-vdW-DF2": -0.61, "PBE0-D3(BJ)": -1.0}], "agreement": {"margin": 0.1, "all methods": {"on_each_member's_sign": {"agree": 9, "disagree": 0, "too_close_to_tell": 1}, "on_each_pair's_order": {"agree": 33, "disagree": 2, "too_close_to_tell": 10}}, "r²SCAN against r²SCAN+rVV10": {"on_each_member's_sign": {"agree": 9, "disagree": 0, "too_close_to_tell": 1}, "on_each_pair's_order": {"agree": 38, "disagree": 0, "too_close_to_tell": 7}, "mean_difference": 0.269, "mean_absolute_difference_as_percent_of_the_mean_size": 22.7, "mean_absolute_difference_in_changes_between_members_as_percent_of_their_mean_size": 10.0}, "rev-vdW-DF2 against r²SCAN+rVV10": {"on_each_member's_sign": {"agree": 10, "disagree": 0}, "on_each_pair's_order": {"agree": 36, "disagree": 0, "too_close_to_tell": 9}, "mean_difference": 0.264, "mean_absolute_difference_as_percent_of_the_mean_size": 22.3, "mean_absolute_difference_in_changes_between_members_as_percent_of_their_mean_size": 21.4}, "PBE0-D3(BJ) against r²SCAN+rVV10": {"on_each_member's_sign": {"agree": 10, "disagree": 0}, "on_each_pair's_order": {"agree": 36, "disagree": 0, "too_close_to_tell": 9}, "mean_difference": -0.079, "mean_absolute_difference_as_percent_of_the_mean_size": 8.2, "mean_absolute_difference_in_changes_between_members_as_percent_of_their_mean_size": 18.5}}}, {"quantity": "a typical top over the free gas, in eV", "methods_and_checks": ["Plane-wave PAW DFT in VASP 6.6.1, at Γ, in periodic amorphous cells with no surface, which a learned potential quenched or annealed and DFT relaxed. The learned potential PET-MAD searched the bonds, and r²SCAN+rVV10 repeated a few. The other methods are single points at its structures. A molecule H–Y splits across a bond M–X, to give M–Y and X–H. It reacts, with no second one to help it, and energies have no zero-point term. A top is a path's highest saddle, and its barrier counts from the lowest minimum found before it, inside the film. A lowest value is among the few bonds that DFT repeated, and a typical one is a mean over about three near the potential's median. Energies over the free gas include the strain of making room in a cell of fixed volume, which a surface would spare, and which can outweigh the bonds' own energies in a dense film or for a large molecule. At a metal, Y usually ends among several cations, of which M is only one and needn't be the nearest, so a film's different bonds can give much the same products. In a silicate X may have no second Si, so that the reaction there cuts no bridge between two Si. These reactions missed our thin check against measurements: the lowest energies of reaction were about 1.1 eV (530%) too low, the measured ones lay between our lowest and typical ones, and one of three orders was wrong. In small molecules all four functionals put such tops about 0.2 eV (15%) under CCSD(T)'s, so their agreement doesn't bound the error. A typical value is also unsure by about 0.2 eV (11 to 27%), from the choice of bonds. In films with a metal, a harder search moved values by up to 0.4 eV (about half their size), and a large molecule's typical ones by far more."], "members": [{"member": "amorphous Hf₂Si₂O₅N₂", "note": "It's over 3 bonds. M and X stay bonded at 3 of them. A doubt at one of them: The path's own end is only 0.00 eV under its top, so the way on to the products' lowest form may pass higher.", "r²SCAN+rVV10": 2.12, "r²SCAN": 2.45, "rev-vdW-DF2": 2.1, "PBE0-D3(BJ)": 2.11}, {"member": "amorphous SiBCN with 8% H", "note": "It's over 3 bonds. The potential found a path of this reaction's own at only 14 of 24 random bonds. M and X stay bonded at 3 of them.", "r²SCAN+rVV10": 3.49, "r²SCAN": 3.8, "rev-vdW-DF2": 3.4, "PBE0-D3(BJ)": 3.28}, {"member": "amorphous SiOCN with 11% H", "note": "It's over 3 bonds. M and X stay bonded at 1 of them. A doubt at one of them: The path's own end is only 0.07 eV under its top, so the way on to the products' lowest form may pass higher.", "r²SCAN+rVV10": 2.77, "r²SCAN": 3.05, "rev-vdW-DF2": 2.72, "PBE0-D3(BJ)": 2.72}, {"member": "amorphous Si₂N₂O", "note": "It's over 3 bonds. M and X stay bonded at 2 of them. A doubt at one of them: The path's own end is only 0.01 eV under its top, so the way on to the products' lowest form may pass higher.", "r²SCAN+rVV10": 2.7, "r²SCAN": 3.04, "rev-vdW-DF2": 2.67, "PBE0-D3(BJ)": 2.61}, {"member": "amorphous Si₃N₄", "note": "It's over 3 bonds. The potential found a path of this reaction's own at only 13 of 24 random bonds. M and X stay bonded at 2 of them. A doubt at one of them: The path's own end is only 0.13 eV under its top, so the way on to the products' lowest form may pass higher. A doubt at one of them: The path's stretches weren't all joined by saddles' own descents, so it may have a further hump. A doubt at one of them: The path's own end is only 0.16 eV under its top, so the way on to the products' lowest form may pass higher.", "r²SCAN+rVV10": 2.69, "r²SCAN": 3.01, "rev-vdW-DF2": 2.72, "PBE0-D3(BJ)": 2.4}, {"member": "amorphous Si₄O₅N₂", "note": "It's over 3 bonds. M and X stay bonded at 2 of them. A doubt at one of them: The path's stretches weren't all joined by saddles' own descents, so it may have a further hump.", "r²SCAN+rVV10": 2.21, "r²SCAN": 2.49, "rev-vdW-DF2": 2.21, "PBE0-D3(BJ)": 2.17}, {"member": "hydrogenated amorphous silicon carbonitride (SiCN:H) with 21% H", "note": "It's over 3 bonds. The potential found a path of this reaction's own at only 12 of 24 random bonds. M and X stay bonded at 1 of them. A doubt at one of them: The path's stretches weren't all joined by saddles' own descents, so it may have a further hump.", "r²SCAN+rVV10": 2.59, "r²SCAN": 2.86, "rev-vdW-DF2": 2.64, "PBE0-D3(BJ)": 2.39}, {"member": "hydrogenated amorphous silicon carbonitride (SiCN:H) with 39% H", "note": "It's over 3 bonds. M and X stay bonded at 1 of them. A doubt at one of them: The path's own end is only 0.12 eV under its top, so the way on to the products' lowest form may pass higher.", "r²SCAN+rVV10": 2.31, "r²SCAN": 2.56, "rev-vdW-DF2": 2.28, "PBE0-D3(BJ)": 2.3}, {"member": "hydrogenated amorphous silicon nitride (SiN:H) with 20% H", "note": "It's over 3 bonds. M and X stay bonded at 3 of them.", "r²SCAN+rVV10": 3.35, "r²SCAN": 3.64, "rev-vdW-DF2": 3.35, "PBE0-D3(BJ)": 3.18}, {"member": "silicon-rich hydrogenated amorphous silicon nitride (SiN:H) with 13% H", "note": "It's over 3 bonds. The potential found a path of this reaction's own at only 15 of 24 random bonds. M and X stay bonded at 3 of them. A doubt at one of them: With the gas taken from the path's start, the film relaxes to a form 0.15 eV over its first, so energies over the bare film may be too high by as much, and the barrier off by as much. A doubt at one of them: The path's own end is only 0.10 eV under its top, so the way on to the products' lowest form may pass higher.", "r²SCAN+rVV10": 2.51, "r²SCAN": 2.8, "rev-vdW-DF2": 2.51, "PBE0-D3(BJ)": 2.39}], "agreement": {"margin": 0.1, "all methods": {"on_each_member's_sign": {"agree": 10, "disagree": 0}, "on_each_pair's_order": {"agree": 31, "disagree": 0, "too_close_to_tell": 14}}, "r²SCAN against r²SCAN+rVV10": {"on_each_member's_sign": {"agree": 10, "disagree": 0}, "on_each_pair's_order": {"agree": 38, "disagree": 0, "too_close_to_tell": 7}, "mean_difference": 0.296, "mean_absolute_difference_as_percent_of_the_mean_size": 11.1, "mean_absolute_difference_in_changes_between_members_as_percent_of_their_mean_size": 6.5}, "rev-vdW-DF2 against r²SCAN+rVV10": {"on_each_member's_sign": {"agree": 10, "disagree": 0}, "on_each_pair's_order": {"agree": 35, "disagree": 0, "too_close_to_tell": 10}, "mean_difference": -0.014, "mean_absolute_difference_as_percent_of_the_mean_size": 1.1, "mean_absolute_difference_in_changes_between_members_as_percent_of_their_mean_size": 8.9}, "PBE0-D3(BJ) against r²SCAN+rVV10": {"on_each_member's_sign": {"agree": 10, "disagree": 0}, "on_each_pair's_order": {"agree": 33, "disagree": 0, "too_close_to_tell": 12}, "mean_difference": -0.119, "mean_absolute_difference_as_percent_of_the_mean_size": 4.5, "mean_absolute_difference_in_changes_between_members_as_percent_of_their_mean_size": 22.0}}}, {"quantity": "a typical barrier, in eV", "methods_and_checks": ["Plane-wave PAW DFT in VASP 6.6.1, at Γ, in periodic amorphous cells with no surface, which a learned potential quenched or annealed and DFT relaxed. The learned potential PET-MAD searched the bonds, and r²SCAN+rVV10 repeated a few. The other methods are single points at its structures. A molecule H–Y splits across a bond M–X, to give M–Y and X–H. It reacts, with no second one to help it, and energies have no zero-point term. A top is a path's highest saddle, and its barrier counts from the lowest minimum found before it, inside the film. A lowest value is among the few bonds that DFT repeated, and a typical one is a mean over about three near the potential's median. Energies over the free gas include the strain of making room in a cell of fixed volume, which a surface would spare, and which can outweigh the bonds' own energies in a dense film or for a large molecule. At a metal, Y usually ends among several cations, of which M is only one and needn't be the nearest, so a film's different bonds can give much the same products. In a silicate X may have no second Si, so that the reaction there cuts no bridge between two Si. These reactions missed our thin check against measurements: the lowest energies of reaction were about 1.1 eV (530%) too low, the measured ones lay between our lowest and typical ones, and one of three orders was wrong. In small molecules all four functionals put such tops about 0.2 eV (15%) under CCSD(T)'s, so their agreement doesn't bound the error. A typical value is also unsure by about 0.2 eV (11 to 27%), from the choice of bonds. In films with a metal, a harder search moved values by up to 0.4 eV (about half their size), and a large molecule's typical ones by far more."], "members": [{"member": "amorphous Hf₂Si₂O₅N₂", "note": "It's over 3 bonds. M and X stay bonded at 3 of them. A doubt at one of them: The path's own end is only 0.00 eV under its top, so the way on to the products' lowest form may pass higher.", "r²SCAN+rVV10": 3.11, "r²SCAN": 3.12, "rev-vdW-DF2": 2.96, "PBE0-D3(BJ)": 3.13}, {"member": "amorphous SiBCN with 8% H", "note": "It's over 3 bonds. The potential found a path of this reaction's own at only 14 of 24 random bonds. M and X stay bonded at 3 of them.", "r²SCAN+rVV10": 2.68, "r²SCAN": 2.7, "rev-vdW-DF2": 2.55, "PBE0-D3(BJ)": 2.6}, {"member": "amorphous SiOCN with 11% H", "note": "It's over 3 bonds. M and X stay bonded at 1 of them. A doubt at one of them: The path's own end is only 0.07 eV under its top, so the way on to the products' lowest form may pass higher.", "r²SCAN+rVV10": 2.66, "r²SCAN": 2.69, "rev-vdW-DF2": 2.6, "PBE0-D3(BJ)": 2.64}, {"member": "amorphous Si₂N₂O", "note": "It's over 3 bonds. M and X stay bonded at 2 of them. A doubt at one of them: The path's own end is only 0.01 eV under its top, so the way on to the products' lowest form may pass higher.", "r²SCAN+rVV10": 2.18, "r²SCAN": 2.19, "rev-vdW-DF2": 2.06, "PBE0-D3(BJ)": 2.23}, {"member": "amorphous Si₃N₄", "note": "It's over 3 bonds. The potential found a path of this reaction's own at only 13 of 24 random bonds. At 1 of them it counts from a minimum at which the reaction has already begun. M and X stay bonded at 2 of them. A doubt at one of them: The path's own end is only 0.13 eV under its top, so the way on to the products' lowest form may pass higher. A doubt at one of them: The path's stretches weren't all joined by saddles' own descents, so it may have a further hump. A doubt at one of them: The path's own end is only 0.16 eV under its top, so the way on to the products' lowest form may pass higher.", "r²SCAN+rVV10": 1.1, "r²SCAN": 1.1, "rev-vdW-DF2": 1.03, "PBE0-D3(BJ)": 1.1}, {"member": "amorphous Si₄O₅N₂", "note": "It's over 3 bonds. M and X stay bonded at 2 of them. A doubt at one of them: The path's stretches weren't all joined by saddles' own descents, so it may have a further hump.", "r²SCAN+rVV10": 2.27, "r²SCAN": 2.26, "rev-vdW-DF2": 2.16, "PBE0-D3(BJ)": 2.22}, {"member": "hydrogenated amorphous silicon carbonitride (SiCN:H) with 21% H", "note": "It's over 3 bonds. The potential found a path of this reaction's own at only 12 of 24 random bonds. M and X stay bonded at 1 of them. A doubt at one of them: The path's stretches weren't all joined by saddles' own descents, so it may have a further hump.", "r²SCAN+rVV10": 2.12, "r²SCAN": 2.12, "rev-vdW-DF2": 2.06, "PBE0-D3(BJ)": 2.04}, {"member": "hydrogenated amorphous silicon carbonitride (SiCN:H) with 39% H", "note": "It's over 3 bonds. M and X stay bonded at 1 of them. A doubt at one of them: The path's own end is only 0.12 eV under its top, so the way on to the products' lowest form may pass higher.", "r²SCAN+rVV10": 2.49, "r²SCAN": 2.54, "rev-vdW-DF2": 2.42, "PBE0-D3(BJ)": 2.49}, {"member": "hydrogenated amorphous silicon nitride (SiN:H) with 20% H", "note": "It's over 3 bonds. M and X stay bonded at 3 of them.", "r²SCAN+rVV10": 3.18, "r²SCAN": 3.19, "rev-vdW-DF2": 3.05, "PBE0-D3(BJ)": 3.09}, {"member": "silicon-rich hydrogenated amorphous silicon nitride (SiN:H) with 13% H", "note": "It's over 3 bonds. The potential found a path of this reaction's own at only 15 of 24 random bonds. M and X stay bonded at 3 of them. A doubt at one of them: With the gas taken from the path's start, the film relaxes to a form 0.15 eV over its first, so energies over the bare film may be too high by as much, and the barrier off by as much. A doubt at one of them: The path's own end is only 0.10 eV under its top, so the way on to the products' lowest form may pass higher.", "r²SCAN+rVV10": 2.7, "r²SCAN": 2.71, "rev-vdW-DF2": 2.65, "PBE0-D3(BJ)": 2.65}], "agreement": {"margin": 0.1, "all methods": {"on_each_member's_sign": {"agree": 10, "disagree": 0}, "on_each_pair's_order": {"agree": 38, "disagree": 0, "too_close_to_tell": 7}}, "r²SCAN against r²SCAN+rVV10": {"on_each_member's_sign": {"agree": 10, "disagree": 0}, "on_each_pair's_order": {"agree": 39, "disagree": 0, "too_close_to_tell": 6}, "mean_difference": 0.013, "mean_absolute_difference_as_percent_of_the_mean_size": 0.6, "mean_absolute_difference_in_changes_between_members_as_percent_of_their_mean_size": 2.9}, "rev-vdW-DF2 against r²SCAN+rVV10": {"on_each_member's_sign": {"agree": 10, "disagree": 0}, "on_each_pair's_order": {"agree": 38, "disagree": 0, "too_close_to_tell": 7}, "mean_difference": -0.095, "mean_absolute_difference_as_percent_of_the_mean_size": 3.9, "mean_absolute_difference_in_changes_between_members_as_percent_of_their_mean_size": 6.5}, "PBE0-D3(BJ) against r²SCAN+rVV10": {"on_each_member's_sign": {"agree": 10, "disagree": 0}, "on_each_pair's_order": {"agree": 39, "disagree": 0, "too_close_to_tell": 6}, "mean_difference": -0.03, "mean_absolute_difference_as_percent_of_the_mean_size": 1.8, "mean_absolute_difference_in_changes_between_members_as_percent_of_their_mean_size": 8.6}}}, {"quantity": "a typical energy of reaction, in eV", "methods_and_checks": ["Plane-wave PAW DFT in VASP 6.6.1, at Γ, in periodic amorphous cells with no surface, which a learned potential quenched or annealed and DFT relaxed. The learned potential PET-MAD searched the bonds, and r²SCAN+rVV10 repeated a few. The other methods are single points at its structures. A molecule H–Y splits across a bond M–X, to give M–Y and X–H. It reacts, with no second one to help it, and energies have no zero-point term. A top is a path's highest saddle, and its barrier counts from the lowest minimum found before it, inside the film. A lowest value is among the few bonds that DFT repeated, and a typical one is a mean over about three near the potential's median. Energies over the free gas include the strain of making room in a cell of fixed volume, which a surface would spare, and which can outweigh the bonds' own energies in a dense film or for a large molecule. At a metal, Y usually ends among several cations, of which M is only one and needn't be the nearest, so a film's different bonds can give much the same products. In a silicate X may have no second Si, so that the reaction there cuts no bridge between two Si. These reactions missed our thin check against measurements: the lowest energies of reaction were about 1.1 eV (530%) too low, the measured ones lay between our lowest and typical ones, and one of three orders was wrong. In small molecules all four functionals put such tops about 0.2 eV (15%) under CCSD(T)'s, so their agreement doesn't bound the error. A typical value is also unsure by about 0.2 eV (11 to 27%), from the choice of bonds. In films with a metal, a harder search moved values by up to 0.4 eV (about half their size), and a large molecule's typical ones by far more."], "members": [{"member": "amorphous Hf₂Si₂O₅N₂", "note": "It's over 3 bonds. M and X stay bonded at 3 of them.", "r²SCAN+rVV10": 1.2, "r²SCAN": 1.53, "rev-vdW-DF2": 1.17, "PBE0-D3(BJ)": 1.18}, {"member": "amorphous SiBCN with 8% H", "note": "It's over 3 bonds. The potential found a path of this reaction's own at only 14 of 24 random bonds. M and X stay bonded at 3 of them. ", "r²SCAN+rVV10": 2.68, "r²SCAN": 2.98, "rev-vdW-DF2": 2.61, "PBE0-D3(BJ)": 2.47}, {"member": "amorphous SiOCN with 11% H", "note": "It's over 3 bonds. M and X stay bonded at 1 of them.", "r²SCAN+rVV10": 1.43, "r²SCAN": 1.71, "rev-vdW-DF2": 1.5, "PBE0-D3(BJ)": 1.38}, {"member": "amorphous Si₂N₂O", "note": "It's over 3 bonds. M and X stay bonded at 2 of them.", "r²SCAN+rVV10": 1.65, "r²SCAN": 1.98, "rev-vdW-DF2": 1.67, "PBE0-D3(BJ)": 1.49}, {"member": "amorphous Si₃N₄", "note": "It's over 3 bonds. The potential found a path of this reaction's own at only 13 of 24 random bonds. M and X stay bonded at 2 of them.", "r²SCAN+rVV10": 1.83, "r²SCAN": 2.15, "rev-vdW-DF2": 1.88, "PBE0-D3(BJ)": 1.51}, {"member": "amorphous Si₄O₅N₂", "note": "It's over 3 bonds. M and X stay bonded at 2 of them.", "r²SCAN+rVV10": 1.76, "r²SCAN": 2.04, "rev-vdW-DF2": 1.81, "PBE0-D3(BJ)": 1.71}, {"member": "hydrogenated amorphous silicon carbonitride (SiCN:H) with 21% H", "note": "It's over 3 bonds. The potential found a path of this reaction's own at only 12 of 24 random bonds. M and X stay bonded at 1 of them.", "r²SCAN+rVV10": 1.49, "r²SCAN": 1.77, "rev-vdW-DF2": 1.62, "PBE0-D3(BJ)": 1.28}, {"member": "hydrogenated amorphous silicon carbonitride (SiCN:H) with 39% H", "note": "It's over 3 bonds. M and X stay bonded at 1 of them.", "r²SCAN+rVV10": 1.11, "r²SCAN": 1.34, "rev-vdW-DF2": 1.12, "PBE0-D3(BJ)": 1.12}, {"member": "hydrogenated amorphous silicon nitride (SiN:H) with 20% H", "note": "It's over 3 bonds. M and X stay bonded at 3 of them.", "r²SCAN+rVV10": 2.38, "r²SCAN": 2.67, "rev-vdW-DF2": 2.4, "PBE0-D3(BJ)": 2.2}, {"member": "silicon-rich hydrogenated amorphous silicon nitride (SiN:H) with 13% H", "note": "It's over 3 bonds. The potential found a path of this reaction's own at only 15 of 24 random bonds. M and X stay bonded at 3 of them. A doubt at one of them: With the gas taken from the path's start, the film relaxes to a form 0.15 eV over its first, so energies over the bare film may be too high by as much, and the barrier off by as much.", "r²SCAN+rVV10": 1.59, "r²SCAN": 1.88, "rev-vdW-DF2": 1.58, "PBE0-D3(BJ)": 1.43}], "agreement": {"margin": 0.1, "all methods": {"on_each_member's_sign": {"agree": 10, "disagree": 0}, "on_each_pair's_order": {"agree": 34, "disagree": 1, "too_close_to_tell": 10}}, "r²SCAN against r²SCAN+rVV10": {"on_each_member's_sign": {"agree": 10, "disagree": 0}, "on_each_pair's_order": {"agree": 39, "disagree": 0, "too_close_to_tell": 6}, "mean_difference": 0.293, "mean_absolute_difference_as_percent_of_the_mean_size": 17.1, "mean_absolute_difference_in_changes_between_members_as_percent_of_their_mean_size": 6.0}, "rev-vdW-DF2 against r²SCAN+rVV10": {"on_each_member's_sign": {"agree": 10, "disagree": 0}, "on_each_pair's_order": {"agree": 38, "disagree": 0, "too_close_to_tell": 7}, "mean_difference": 0.024, "mean_absolute_difference_as_percent_of_the_mean_size": 2.7, "mean_absolute_difference_in_changes_between_members_as_percent_of_their_mean_size": 11.6}, "PBE0-D3(BJ) against r²SCAN+rVV10": {"on_each_member's_sign": {"agree": 10, "disagree": 0}, "on_each_pair's_order": {"agree": 36, "disagree": 0, "too_close_to_tell": 9}, "mean_difference": -0.135, "mean_absolute_difference_as_percent_of_the_mean_size": 8.0, "mean_absolute_difference_in_changes_between_members_as_percent_of_their_mean_size": 21.7}}}]}